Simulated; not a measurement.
{"material": "amorphous Ge₃₉Se₅₄Te₇", "nominal_atomic_percent": {"Ge": 39.0, "Se": 54.0, "Te": 7.0}, "how_its_cells_were_made": "A learned potential (a NEP) cooled 6 melts of about 100 atoms (starting temperature 1200 K) at 0.7 K/ps, under 0.3 GPa, and another, PET-MAD, annealed them. VASP, in r²SCAN+rVV10 without spin, then relaxed each glass's atoms and volume at 0 K. The melts were cooled under a load, which was chosen to bring six trial glasses near their measured densities. So fast a quench leaves more disorder than a real glass has, and the composition may really crystallise or unmix.", "cell": "Number 2 of 6. One cell's values scatter about the glass's.", "atoms_in_the_cell": {"Ge": 39, "Se": 54, "Te": 7}, "structure": {"method": "A learned potential's quench, last relaxed in r²SCAN+rVV10 by our DFT code.", "cubic_cell_side_angstrom": 14.334, "positions_angstrom": {"Ge": [[2.29, 2.99, 13.86], [14.15, 2.89, 2.69], [8.12, 7.5, 2.96], [12.18, 14.17, 11.4], [4.57, 8.27, 2.56], [8.09, 0.27, 4.24], [9.84, 11.9, 12.82], [2.9, 11.35, 1.59], [2.64, 2.8, 3.87], [7.23, 7.86, 7.26], [0.62, 6.02, 8.89], [12.91, 8.91, 4.42], [7.77, 1.83, 9.94], [1.99, 3.55, 7.29], [10.34, 12.6, 5.31], [5.4, 6.51, 13.71], [5.08, 8.44, 10.42], [7.43, 12.82, 11.07], [4.44, 13.83, 5.69], [11.86, 12.28, 8.41], [12.08, 11.95, 3.75], [10.56, 8.7, 0.08], [12.02, 6.44, 12.18], [4.47, 0.48, 11.05], [0.9, 11.92, 6.5], [10.89, 1.27, 3.12], [3.93, 13.92, 3.15], [5.59, 14.31, 13.98], [9.6, 5.68, 9.34], [13.04, 3.13, 13.12], [8.19, 5.78, 6.16], [6.58, 5.63, 3.03], [1.77, 8.27, 8.51], [4.33, 10.9, 7.74], [14.0, 1.87, 9.48], [4.02, 0.22, 8.4], [14.32, 9.93, 7.84], [13.05, 8.53, 0.56], [6.1, 4.85, 10.19]], "Se": [[5.91, 3.06, 8.7], [7.0, 13.88, 9.01], [9.66, 4.32, 7.41], [2.72, 4.69, 9.18], [6.69, 9.38, 2.65], [6.35, 4.79, 0.79], [9.97, 11.36, 7.22], [14.19, 10.96, 4.28], [2.85, 12.37, 8.88], [9.52, 7.4, 4.85], [5.59, 11.73, 5.93], [11.86, 3.44, 3.07], [6.51, 8.2, 12.35], [8.25, 4.87, 11.18], [12.91, 10.58, 9.65], [6.35, 1.08, 5.51], [0.71, 1.44, 4.34], [9.25, 6.93, 0.95], [10.35, 8.11, 12.12], [10.72, 14.03, 9.55], [5.45, 6.69, 8.76], [6.25, 1.82, 12.03], [3.37, 8.94, 6.83], [6.07, 10.28, 9.28], [10.99, 9.88, 3.28], [13.94, 10.74, 0.81], [4.54, 6.39, 3.99], [4.09, 1.89, 2.24], [0.01, 1.89, 0.49], [5.1, 12.34, 1.62], [2.85, 9.7, 3.32], [8.68, 1.53, 2.29], [11.24, 1.74, 12.49], [0.09, 14.21, 10.84], [8.62, 13.94, 12.84], [9.16, 7.91, 8.77], [11.89, 5.4, 10.04], [7.43, 4.11, 4.6], [8.8, 10.88, 10.94], [1.45, 4.6, 2.84], [3.64, 7.66, 0.46], [1.72, 13.18, 2.52], [3.85, 3.39, 5.79], [13.32, 13.41, 6.96], [5.24, 12.58, 12.09], [1.59, 1.3, 7.97], [2.75, 8.8, 10.72], [12.16, 12.22, 12.74], [12.92, 8.25, 6.67], [11.69, 4.88, 14.01], [8.44, 12.3, 3.89], [9.35, 10.71, 0.46], [10.24, 0.75, 5.47], [0.15, 4.85, 6.71]], "Te": [[1.67, 10.74, 13.68], [4.2, 4.99, 12.04], [2.91, 0.4, 13.25], [13.6, 7.12, 2.69], [14.28, 7.58, 12.77], [0.71, 3.67, 11.54], [12.2, 13.73, 1.9]]}}, "density": {"method": "The volume that VASP's r²SCAN+rVV10 gave after the learned potential's quench.", "known_error": "It was about 4% under the measured density in 32 chalcogenide glasses and films.", "g_per_cm3": 4.51}, "thermal_conductivity": {"method": "Calculated by the harmonic theory of Allen and Feldman, in r²SCAN+rVV10 without spin, by our plane-wave PAW DFT code. That relaxed the cell's atoms again at its volume, to 0.003 eV/Å, and found its force constants by perturbation theory, at 300 eV and Γ. They were interpolated to 4×4×4 wavevectors, with the long-ranged forces of the Born charges. A mode's diffusivity sums its couplings to the others by the heat flux, and we gave that sum's delta function a Gaussian's standard deviation of 0.4 meV, which is four spacings of the lower half of the modes. The modes have Bose–Einstein statistics, and the structure is frozen at every temperature. Anharmonicity, the long free paths of sound waves, any electrons' heat and a film's interfaces are left out.", "known_error": "It usually reads low, and it failed its check on changes. For about 35 chalcogenide glasses and films at room temperature, it gave a median of about 0.75 of the measured value, and 0.6 to 1.15 for eight in ten. Most bulk selenides read about 0.7, as did Ge₂Sb₂Te₅, the best-measured film, while one laboratory's films and two Te-rich glasses mostly read high. It followed the changes among bulk Ge–Ga–Se glasses, but among like tellurides it did worse than assuming none. Other temperatures are unchecked, and many such glasses soften or crystallise below 600 K.", "at_300_k_w_per_m_k": 0.163, "along_x_y_and_z_at_300_k_w_per_m_k": [0.152, 0.153, 0.183], "by_temperature_w_per_m_k": {"100 K": 0.144, "150 K": 0.154, "200 K": 0.159, "250 K": 0.161, "300 K": 0.163, "400 K": 0.164, "500 K": 0.165, "600 K": 0.165}}, "dielectric_response": {"method": "Perturbation theory in r²SCAN+rVV10 by our DFT code, on one shifted k-point, with the ions' part from the harmonic modes at Γ. One soft mode can dominate that part in a cell.", "known_error": "These weren't checked against measurements, and defect levels in a quenched cell's gap can inflate them. In 99 chalcogenide cells the electronic constant was a median 6% above that of a method in VASP, and the static one 9%. In this cell, the program warned that the k-points may be too few for this response.", "electronic_dielectric_constant": 8.06, "static_dielectric_constant": 12.8, "mean_born_charges_e": {"Ge": 2.2, "Se": -1.49, "Te": -0.79}}, "run_times": ["r²SCAN+rVV10 relaxation, perturbation theory with a field and Allen–Feldman sums in our DFT code (100 atoms): 1,111 s on 16 vCPUs (AMD EPYC)."]}